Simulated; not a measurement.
{"formula": "Sr3Fe2O5Br2", "space_group": "I4/mmm", "property": "dielectric response", "method": {"name": "r²SCAN+U+rVV10 (U = 2.5 eV on Fe) finite displacements for the vibrations and the Born charges, by forces and Berry phases, and HSE06 perturbation theory for the electronic permittivity, at 0 K, in its magnetic order and averaged over that order's domains", "program": "dft", "known_error": "In our tests of this method on magnetic insulators in which HSE06 gave a value, most of them with a U, the electronic permittivity was typically 5% from the measured one (12 crystals, whose mean errors reached 10%), and the static one typically 7% (15, many measured at room temperature, whose mean errors reached 21%), but no tested crystal was made of layers or chains."}, "notes": ["Perturbation theory here doesn't take r²SCAN with spin, so the electronic permittivity is HSE06's, on the same structure.", "The indices and the reflectance, at normal incidence, hold well below the gap and above the vibrations, and the polarisability is by Clausius and Mossotti's relation. A single permittivity is a mean over directions, and the single index and the reflectance follow from the mean electronic permittivity. The principal indices are listed lowest first, and the birefringence is their spread.", "Tensors have x along a and y in the plane of a and b, and a Born tensor is that of the atom at its site's listed position, with a row for each direction of the field. An element's sites are numbered in the structure's order.", "The listed frequencies are harmonic, at Γ and transverse, with each degenerate set given once. Stability away from Γ wasn't calculated.", "The remaining notes are on the crystal's structure and ground state.", "In our tests on oxides, the gap in r²SCAN with a U missed measured ones by 0.5 eV on average, and was about as often too wide as too narrow.", "r²SCAN+U+rVV10 can choose the wrong magnetic order, or give one to a crystal that really has none."], "structure": {"cell": {"a": 3.956, "c": 25.349}, "sites": [["Sr", "2a", 0, 0, 0], ["Sr", "4e", 0, 0, 0.1457], ["Fe", "4e", 0, 0, 0.4261], ["O", "2b", 0, 0, 0.5], ["O", "8g", 0, 0.5, 0.0836], ["Br", "4e", 0, 0, 0.3]], "relaxed_in": "r²SCAN+U+rVV10 (U = 2.5 eV on Fe)", "starting_structure": "a measured one from the Crystallography Open Database"}, "values": {"static_permittivity": 16.3, "electronic_permittivity": 4.23, "ionic_permittivity": 12.1, "refractive_index": 2.06, "principal_refractive_indices": [2.008, 2.079, 2.079], "birefringence": 0.071, "reflectance_below_the_gap": 0.119, "electronic_polarisability_Å3_per_formula_unit": 24.5, "static_permittivity_tensor": [[18.7, 0, 0], [0, 18.7, 0], [0, 0, 11.6]], "electronic_permittivity_tensor": [[4.32, 0, 0], [0, 4.32, 0], [0, 0, 4.03]], "born_charges_e": [{"site": "Sr1", "mean": 2.37, "tensor": [[2.53, 0, 0], [0, 2.53, 0], [0, 0, 2.06]]}, {"site": "Sr2", "mean": 2.46, "tensor": [[2.42, 0, 0], [0, 2.42, 0], [0, 0, 2.54]]}, {"site": "Fe", "mean": 3.67, "tensor": [[4.17, 0, 0], [0, 4.17, 0], [0, 0, 2.66]]}, {"site": "O1", "mean": -1.98, "tensor": [[-1.62, 0, 0], [0, -1.62, 0], [0, 0, -2.71]]}, {"site": "O2", "mean": -2.53, "tensor": [[-3.79, 0, 0], [0, -2.08, 0], [0, 0, -1.72]]}, {"site": "Br", "mean": -1.27, "tensor": [[-1.18, 0, 0], [0, -1.18, 0], [0, 0, -1.44]]}], "infrared_active_frequencies_cm-1": [76, 87, 121, 153, 173, 182, 243, 294, 377, 523, 779], "permittivity_that_each_adds": [3.53, 1.66, 0.12, 0.05, 1.24, 0.2, 0.53, 3.62, 0.54, 0.56, 0.07], "other_optical_frequencies_cm-1": [61, 90, 133, 164, 187, 239, 251, 275, 295, 466, 519], "highest_polar_longitudinal_frequency_cm-1": 803}, "ground_state": {"method": "r²SCAN+U+rVV10", "program": "dft", "energy_above_hull_meV_per_atom": 0, "magnetic_order": "antiferromagnetic"}, "notes_on_the_results": {"notes": ["Of the 12.1 that the ions add to the mean permittivity, 3.62 comes from the vibration at 294 cm⁻¹ (kinetic energy 76% O and 21% Fe), 3.53 from that at 76 cm⁻¹ (77% Sr and 21% Br) and 1.66 from that at 87 cm⁻¹ (64% Br and 30% Sr). The polar vibrations' mean frequency, weighted by what each adds and taken over inverse squares, is 113 cm⁻¹.", "The lowest optical vibration's kinetic energy is 43% Sr and 40% Br, and the highest one's 92% O.", "The structure's symmetry forbids piezoelectricity.", "For comparison, the crystal was relaxed again and calculated wholly in PBEsol, with a U of 3.5 eV on Fe, without dispersion forces. Its volume there is 0.1% larger. Its gap on the k-mesh is then 2.06 eV. That gives a mean electronic permittivity of 5.11 and a static one of 20.5, with the lowest vibration at 54 cm⁻¹. That relaxation, and any run in PBEsol with phonons or Berry phases, count in this record's times, but not in its values."]}, "run_times": {"this_property": ["r²SCAN+U+rVV10 finite-difference Γ-point phonons with their ground state (24 atoms, 48 k-points, spin-polarised): 3.2 min on 16 vCPUs (AMD EPYC).", "r²SCAN+U+rVV10 single point with Berry-phase polarisation, 17 runs (24 atoms, 6×6×6 k-mesh, spin-polarised): 21 s to 1.9 min each on 16 vCPUs (AMD EPYC), summing to 20 min.", "HSE06 single point (24 atoms, 24 k-points, spin-polarised): 84 s on 16 vCPUs (AMD EPYC).", "HSE06 DFPT permittivity and Born charges with their ground state (24 atoms, 24 k-points, further k-points of its own for the field's response, spin-polarised): 4.9 min on 32 vCPUs (AMD EPYC).", "PBEsol+U single point (24 atoms, 32 k-points, spin-polarised): 21 s on 4 vCPUs (AMD EPYC).", "PBEsol+U relaxation, 2 runs (24 atoms, spin-polarised): 13 s (32 k-points, 7 steps) and 16 s (100 k-points, 2 steps) on 16 vCPUs (AMD EPYC).", "PBEsol+U single point with band energies, 2 runs (24 atoms, 100 k-points, spin-polarised): 24 s (bands at 46 k-points) and 29 s (bands at 47 k-points) on 16 vCPUs (AMD EPYC).", "PBEsol+U DFPT Γ-point phonons, permittivity and Born charges with their ground state (24 atoms, 48 k-points, further k-points of its own for the field's response, spin-polarised): 2.0 min on 16 vCPUs (AMD EPYC).", "Together these used 10 vCPU-hours."]}}